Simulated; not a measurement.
{"formula": "Fe13Si3", "space_group": "Amm2", "property": "orbital make-up of the electronic states", "method": {"name": "r²SCAN, with Löwdin's projections of the states", "program": "our DFT code", "known_error": "In our tests on 61 crystals, our DFT code and VASP agreed within 0.05 eV on a centre and 1 point on a share nine times in ten, but another choice of orbitals often changes a share by 10 to 60% of itself, and typically moves a centre by 0.1 eV, or by 0.3 for an early metal's d and 0.7 for a metal's p."}, "notes": ["Our DFT code projects the states on free atoms' orbitals, made orthogonal by Löwdin's method, and our own script averages over energy, so counts and shares are approximate.", "A shell's centre is the mean energy of the middle 80% of its filled states, over all its element's atoms, and its marks are the means around their 10% and 90% points. Its count includes its share of the bonds, so a formally empty shell has one too.", "Energies are from the Fermi level, and states are counted down to −12 eV, or −17 for Si 3p. A shell may have gaps between its marks, so its centre is a mean and needn't be a level. Weight in a distant band can pull a mark far out, and the centre too.", "Densities of states are of both spins, and are converged to about 5%, except beside narrow peaks and in dips. Those at the Fermi level are averaged over about 0.1 eV, so beside a steep edge they take in its tail.", "The rest of the states lies in shells that aren't named, such as most elements' outer s, or in no orbital, as between the atoms. Most metals' empty p shells aren't projected on, so their neighbours' counts and shares take in part of that weight.", "The remaining notes are on the crystal's structure and ground state.", "r²SCAN puts the magnetic metals Cr, Fe and Co too low in energy beside many of their compounds, so one that has been made can seem unstable, most of all where that element is among its competing phases.", "r²SCAN can give a metal moments that are too large, or that the real one lacks, and can choose the wrong order."], "caution": "The crystal's structure or ground state is in some doubt; see the notes after the results.", "structure": {"cell": {"a": 5.932, "b": 7.815, "c": 7.982}, "sites": [["Fe", "2a", 0, 0, 0], ["Fe", "2a", 0, 0, 0.4954], ["Fe", "2b", 0.5, 0, 0.5004], ["Fe", "4c", 0.2489, 0, 0.2538], ["Fe", "4d", 0, 0.2469, 0.7523], ["Fe", "4e", 0.5, 0.2449, 0.7528], ["Fe", "8f", 0.2504, 0.249, 0.0018], ["Si", "2b", 0.5, 0, 0.0182], ["Si", "4c", 0.243, 0, 0.7369]], "relaxed_in": "r²SCAN", "starting_structure": "a calculated one from the Alexandria database"}, "values": {"filled_shells": {"Fe 3d": {"electrons_per_atom": 6.8, "centre_eV": -2.6, "lower_mark_eV": -4.8, "upper_mark_eV": -0.9}, "Si 3p": {"electrons_per_atom": 3.1, "centre_eV": -4.77, "lower_mark_eV": -8.0, "upper_mark_eV": -1.5}}, "states_at_the_fermi_level_per_eV_per_atom": 0.47, "mean_states_per_eV_per_atom_in_ranges_from_the_fermi_level": {"−1.5 to 0 eV": 0.92, "−0.3 to 0 eV": 0.55, "0 to 0.3 eV": 0.53, "0 to 1.5 eV": 0.56}, "shares_at_the_fermi_level_percent": {"Fe 3d": 80, "Si 3p": 6, "the rest": 14}, "states_at_the_fermi_level_per_eV_per_atom_of_its_element": {"Fe 3d": 0.46, "Si 3p": 0.16}}, "ground_state": {"method": "r²SCAN", "program": "our DFT code", "energy_above_hull_meV_per_atom": 57, "magnetic_order": "ferromagnetic"}, "notes_on_the_results": {"notes": ["Within 1.5 eV of the Fermi level the density of states, per eV and atom and averaged over about 0.1 eV, is highest (1.56) at the lower end of that range. Within 1.5 eV of the Fermi level it is lowest (0.46) at −0.05 eV.", "The remaining notes are on the crystal's structure and ground state.", "Another structure of this formula, one built by analogy in space group Pm-3m, lies 40 meV per atom below the crystal."]}, "run_times": {"this_property": ["Our DFT code, r²SCAN single point with density of states (16 atoms, 294 k-points, 1,584-point k-mesh for the density of states, spin-polarised): 4.2 min on 16 vCPUs (AMD EPYC)."]}}